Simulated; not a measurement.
{"formula": "K2MnF6", "space_group": "P6_3mc", "property": "surface energy and band edges", "of": {"face": "(1 0 -1 0)", "termination": "half a plane of K, with F at 0.17 Å beneath it as cut"}, "method": {"name": "r²SCAN+U (U = 1.7 eV on Mn) on a slab, with HSE06 for the band edges that are marked so", "program": "dft", "known_error": "Magnets with a gap are untested, and on ten faces of other crystals ionisation energies were on average 0.8 eV too low in r²SCAN and 0.4 eV off in HSE06, and up to 1.7 and 1.1 too low. No slab in those tests had a U."}, "notes": ["The slab was started in the crystal's magnetic order, and no other was tried at the face.", "The moments are sizes, for each element's outermost atoms, however deep those lie. Each is within a sphere whose radius is about 0.4 of its atom's shortest bond, so a change in that bond at the face changes the value by that alone.", "The cut leaves half of one plane on each side, and a face that ends in a whole plane can have very different values.", "The cut breaks 30.5 K–F (2.81 to 3.01 Å) bonds per nm², for the two new faces together.", "With a U, the d or f electrons at a face may have several states, and no other was sought.", "The slab is bare and stoichiometric. A learned potential (PET-OMat) chose its cut and starting positions, from which r²SCAN+U relaxed it, with its middle held. A reconstruction may have been missed.", "The remaining notes are on the crystal's structure and ground state.", "In our tests on five chlorides and bromides, the gap in r²SCAN with a U was up to 1.5 eV too narrow. We have tested no fluoride, whose gap may be several eV too narrow.", "r²SCAN+U can choose the wrong magnetic order, or give one to a crystal that really has none."], "caution": "The crystal's structure or ground state is in some doubt; see the notes after the results.", "structure": {"cell": {"a": 5.679, "c": 9.236}, "sites": [["K", "2a", 0, 0, 0], ["K", "2b", "1/3", "2/3", 0.2271], ["Mn", "2b", "1/3", "2/3", 0.8443], ["F", "6c", 0.1794, 0.8206, 0.7362], ["F", "6c", 0.4825, 0.5175, 0.9592]], "relaxed_in": "r²SCAN+U (U = 1.7 eV on Mn)", "starting_structure": "a calculated one from the Materials Project", "slab": {"atoms": 90, "thickness_A": 24.6, "surface_cell": {"a": 5.68, "b": 9.24, "gamma": 90.0}}}, "values": {"surface_energy_J_per_m2": 0.29, "ionisation_energy_eV": 7.78, "electron_affinity_eV": 3.69, "ionisation_energy_hse06_eV": 9.01, "electron_affinity_hse06_eV": 3.29, "gap_at_face_eV": 4.08, "tensile_surface_stress_averaged_over_directions_N_per_m": -0.3, "outer_atoms_move_out_from_slab_middle_A": {"K": -0.33}, "moment_within_spheres_of_topmost_atoms_μB": {"Mn": 2.48}, "their_moment_within_spheres_in_the_crystal_μB": {"Mn": 2.5}}, "ground_state": {"method": "r²SCAN+U", "program": "dft", "energy_above_hull_meV_per_atom": 0, "magnetic_order": "ferromagnetic", "kind_of_order_is_decided_in_this_method": false}, "notes_on_the_results": {"notes": ["The remaining notes are on the crystal's structure and ground state.", "The magnetic order is undecided, since the lowest states are too close to rank with confidence.", "The gap depends on the order: in r²SCAN+U and on the same k-points, another state, with opposed spins and no net moment, has a gap that is 0.07 eV wider."]}, "run_times": {"this_property": ["The learned potential PET-OMat, first guess at the structure, which DFT may not use (18 atoms): 11 s on 4 vCPUs (AMD EPYC).", "The learned potential PET-OMat, screening and relaxations of candidate slabs, 6 runs: from 65 s (at most 96 atoms, 1 face) to 5.5 min (at most 96 atoms, 10 faces) on 16 vCPUs, summing to 15 min.", "r²SCAN+U single point, 9 runs (spin-polarised, cell with vacuum): from 24 s (54 atoms, 6 k-points) to 2.4 min (108 atoms, 8 k-points) on 16 vCPUs (AMD EPYC), summing to 11 min.", "r²SCAN+U single point, 5 runs (18 atoms, spin-polarised): from 18 s (48 k-points) to 41 s (60 k-points) on 4 vCPUs (AMD EPYC), summing to 2.4 min.", "r²SCAN+U relaxation in a fixed cell, 4 runs (spin-polarised, cell with vacuum, 5 steps): from 72 s (72 atoms, 4 k-points) to 1.9 min (108 atoms, 4 k-points) on 16 vCPUs, summing to 6.4 min.", "r²SCAN+U single point with band energies, 2 runs (spin-polarised, cell with vacuum): 3.7 min (90 atoms, 12 k-points, bands at 18 k-points) and 4.4 min (108 atoms, 9 k-points, bands at 12 k-points) on 16 vCPUs (AMD EPYC).", "r²SCAN+U single point with band energies, 2 runs (18 atoms, bands at 1 k-point, spin-polarised): 14 s (32 k-points) and 15 s (48 k-points) on 4 vCPUs (AMD EPYC).", "HSE06 single point, 3 runs (spin-polarised): from 29 s (18 atoms, 32 k-points) to 5.3 min (72 atoms, 4 k-points, cell with vacuum) on 16 vCPUs (AMD EPYC), summing to 8.7 min.", "Together these used 13 vCPU-hours.", "These runs were for 5 cuts of its faces together."]}}